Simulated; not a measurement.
{"formula": "PbO2", "space_group": "Pbcn", "property": "point defect", "of": {"defect": "Tm on Pb's site"}, "method": {"name": "r²SCAN supercell at one k-point, searched from several starting structures in PBEsol, corrected for its size, and set against HSE06's band edges, with the 4f electrons of Tm held in the core, as many as Tm³⁺ has", "program": "VASP 6.6.1, with our DFT code for the band edges and the permittivity, and pydefect 0.10.1 for the correction", "known_error": "This sort of defect wasn't checked systematically, but donors' levels deeper than 0.1 eV were 0.4 eV from measured ones on average, and anion vacancies' 0.6 eV; any level at which the 4f shell of Tm gains or loses an electron is missing, and so is any charge that needs one; formation energies were 0.5 eV off for Schottky and Frenkel pairs, nearly all in halides, and a like calculation of neutral oxygen vacancies was 0.8 eV off; those tests had no host whose gap r²SCAN closes."}, "notes": ["Charges from +1 to −1 were calculated, in a supercell of 48 atoms whose images lie 9.5 Å apart. There, at one mean-value k-point, away from Γ, VASP relaxed ten defect structures with PBEsol, and then, with r²SCAN, the best at each charge that the defect held. A relaxation stops, often at its first step in the second functional, once it is predicted to gain under 4 meV more in the first or 8 meV in the second, and that gain is counted. One that runs out of steps may have up to 50 meV left. The size correction (after Kumagai and Oba) uses a static permittivity of 18 to 23 by axis, from our DFT code's perturbation theory with r²SCAN. That functional gives this crystal next to no gap, so the permittivity is a rough one, from a coarse k-mesh that avoids the points of high symmetry, and with the response to a field in HSE06.", "The 4f electrons of Tm are held in the core, so any band edge, level or trapping that they would bring is left out.", "The values leave out spin–orbit coupling."], "caution": "Some of these results are doubtful; see the notes after them.", "structure": {"cell": {"a": 5.044, "b": 5.949, "c": 5.479}, "sites": [["Pb", "4c", 0, 0.179, 0.25], ["O", "8d", 0.2325, 0.0958, 0.5722]], "relaxed_in": "r²SCAN", "starting_structure": "a measured one from the Crystallography Open Database"}, "values": {"host_band_gap_eV": 0.2, "stable_charges": [1, 0], "further_charges_may_be_stable": true, "transition_levels": [{"charges": "+1/0", "above_valence_band_eV": null, "below_conduction_band_eV": null}], "formation_energy_with_fermi_level_at_valence_band_top_eV": {"+1": 0.08, "0": null}, "formation_energy_with_fermi_level_in_mid_gap_eV": null, "growth_for_these_energies": {"chemical_potentials_from_elements_at_0_K_eV": {"Tm": -9.66, "Pb": -2.39}, "in_equilibrium_with": ["solid Pb₃O₄ from the Materials Project", "solid Tm₂O₃ from the Materials Project"]}}, "ground_state": {"method": "r²SCAN", "program": "our DFT code", "energy_above_hull_meV_per_atom": 0, "magnetic_order": "none"}, "notes_on_the_results": {"notes": ["Aligned by the mean electrostatic potential, HSE06's valence-band top lies 0.69 eV below r²SCAN's, and its conduction-band bottom 0.46 eV below r²SCAN's, whose bands overlap by 0.03 eV with the supercell's settings. Since its bands meet or nearly do, r²SCAN's edges needn't be the same states as HSE06's, so whatever rests on them is rough. Unless it is said below, a deep level stays put while those edges move, so its depth changes by that edge's shift.", "The level (+1/0) isn't settled: at a charge of 0, no state was found that holds its electron, but with a calculated band mass of 3.9 free-electron masses that would be bound too tightly for a hydrogen-like model. It isn't known whether the defect can turn negative.", "At a charge of +1, it has 6 O at 2.10 to 2.42 Å, where Pb had 6 O at 2.14 to 2.24 Å, and lies 0.3 Å off the site, and one O atom has moved 1.4 Å off its site, and two O have formed a bond of 1.47 Å.", "By these energies the crystal can't form from O₂ at 1000 K and 1 bar (−1.10 eV for O), so the growth that needs the least of that gas is taken, whether or not it is the best.", "These further numbers aren't settled. By r²SCAN's own states, at +1, 0 and −1, (+1/0) lies 1.00 eV inside the conduction band.", "These numbers aren't settled, and are only for information. With the Fermi level at the valence-band top, the formation energy came out at 0.16 eV or less at a charge of 0. A bound isn't a run's energy, but that of the next charge with a weakly bound carrier added. In mid-gap the formation energy came out at 0.16 eV or less.", "With the Fermi level at the valence-band top, the formation energy is 2.25 eV at a charge of −1. By these runs that charge is never stable, and in a larger cell the defect may not keep it.", "This Tm has no valence electron left to give once the defect's charge is −1, so at +1 the further holes are on the host's atoms. With so narrow a gap in r²SCAN the bands are far from parabolic, so the band mass is rough, and so is a shallow level's depth. Only the nearest neighbours are listed, so longer bonds may be left out.", "Another form of this crystal is 2 meV per atom lower, so this one may be unstable to a distortion that this supercell can't hold.", "The remaining notes are on the crystal's structure and ground state.", "The ground state's bands, in r²SCAN, touch or overlap only slightly, and that functional can close a real gap."]}, "run_times": {"this_property": ["Our DFT code, r²SCAN single point (12 atoms, 54 k-points): 4 s on 4 vCPUs (AMD EPYC 9R45).", "Our DFT code, HSE06 single point with band energies, 3 runs (12 atoms, 108 k-points, bands at 4 k-points): 75 to 94 s each on 16 vCPUs (AMD EPYC), summing to 4.3 min.", "Our DFT code, r²SCAN single point with band energies (12 atoms, 108 k-points, bands at 4 k-points): 5 s on 4 vCPUs (AMD EPYC 9R45).", "Our DFT code, r²SCAN DFPT permittivity and Born charges with their ground state, stopped by an error (12 atoms, 54 k-points): 2.1 min on 16 vCPUs (AMD EPYC).", "Our DFT code, HSE06 DFPT permittivity and Born charges with their ground state (12 atoms, 54 k-points): 6.7 min on 16 vCPUs (Intel Xeon 6975P-C).", "Our DFT code, r²SCAN DFPT Γ-point phonons with their ground state (12 atoms, 54 k-points): 12 min on 16 vCPUs (Intel Xeon).", "pydefect, finite-size charge corrections, 9 runs: 1 to 3 s each on 4 vCPUs (AMD EPYC), summing to 18 s.", "Its runs, timed or not, include those on the perfect crystal, and any on an element, but not those behind its hull of competing phases."]}}